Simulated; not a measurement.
{"formula": "Ba2GaSe4", "space_group": "P2_1/c", "property": "relaxed structure and ground state", "method": {"name": "r²SCANh", "program": "dft", "in_general": "The crystal is relaxed with density functional theory in a plane-wave PAW code, using r²SCANh, a hybrid of r²SCAN with a tenth of exact exchange, with spin. DFT starts from a learned potential's guess (PET-MAD or PET-OMat) where that lies near the starting structure, and from the starting structure too where the guess goes far. A few collinear magnetic orders are tried wherever a moment survives, and the relaxation keeps the starting symmetry unless such an order lowers it. All this is at 0 K, for perfectly ordered crystals, without zero-point energy, spin–orbit coupling, a Hubbard U or long-range dispersion forces. Here r²SCAN relaxes each crystal first and searches its magnetic orders. r²SCANh then relaxes it again on a coarser k-mesh, and its energy is corrected to the usual mesh by the change that r²SCAN shows between the two. That leaves an error of about 2 meV per atom in an insulator, and up to 20 in a metal. Where both functionals give a crystal no moments and a gap of over 0.15 eV, and r²SCAN shows that the coarser mesh displaces its structure, that is corrected in the same way."}, "structure": {"cell": {"a": 13.291, "b": 6.471, "c": 20.879, "beta": 104.34}, "sites": [["Ba", "4e", 0.0283, 0.2323, 0.1879], ["Ba", "4e", 0.1179, 0.2377, 0.4617], ["Ba", "4e", 0.3548, 0.7441, 0.4511], ["Ba", "4e", 0.3931, 0.2349, 0.2835], ["Ga", "4e", 0.197, 0.6836, 0.5991], ["Ga", "4e", 0.3843, 0.1768, 0.5983], ["Se", "4e", 0.0817, 0.7274, 0.1637], ["Se", "4e", 0.1114, 0.7354, 0.4828], ["Se", "4e", 0.1868, 0.0519, 0.3263], ["Se", "4e", 0.188, 0.0805, 0.8253], ["Se", "4e", 0.2288, 0.1861, 0.1253], ["Se", "4e", 0.3724, 0.6931, 0.1152], ["Se", "4e", 0.3834, 0.2463, 0.4868], ["Se", "4e", 0.4593, 0.7359, 0.3223]], "relaxed_in": "r²SCANh", "starting_structure": "a calculated one from the Materials Project", "before_relaxation": {"space_group": "P2_1/c", "cell": {"a": 13.436, "b": 6.541, "c": 21.035, "beta": 104.29}, "sites": [["Ba", "4e", 0.0275, 0.2315, 0.1876], ["Ba", "4e", 0.1184, 0.2372, 0.462], ["Ba", "4e", 0.3542, 0.7432, 0.4515], ["Ba", "4e", 0.3932, 0.235, 0.2838], ["Ga", "4e", 0.1965, 0.6831, 0.5998], ["Ga", "4e", 0.3849, 0.1769, 0.5982], ["Se", "4e", 0.0793, 0.7272, 0.1644], ["Se", "4e", 0.1108, 0.735, 0.4827], ["Se", "4e", 0.1867, 0.0503, 0.3258], ["Se", "4e", 0.1879, 0.0802, 0.8251], ["Se", "4e", 0.2286, 0.1868, 0.1258], ["Se", "4e", 0.3726, 0.693, 0.1157], ["Se", "4e", 0.3837, 0.2453, 0.4857], ["Se", "4e", 0.4579, 0.7362, 0.3218]]}}, "values": {"volume_Å3_per_atom": 31.07, "density_g_per_cm3": 5.04, "formation_energy_eV_per_atom": -1.733, "band_gap_eV": 1.97, "least_direct_gap_eV": 1.97, "magnetic_order": "none"}, "notes_on_the_results": {"notes": ["Relaxed Ba₂GaSe₄: space group P2_1/c, 56 atoms in the primitive cell, 31.07 Å³ per atom, 5.04 g/cm³", "Neighbours: Ba1 has 9 Se at 3.26 to 3.74 Å. Ba2 has 8 Se at 3.23 to 3.52 Å. Ba3 has 8 Se at 3.31 to 3.65 Å [BaSe₈ triangular dodecahedron]. Ba4 has 7 Se at 3.29 to 3.49 Å. Ga1 and Ga2 have 4 Se at 2.35 to 2.47 Å [GaSe₄ tetrahedron, angles 101 to 126°]. Se1, Se7 and Se8 have 1 Ga at 2.35 to 2.38 Å and 4 Ba at 3.23 to 3.74 Å. Se2 has 1 Ga at 2.43 Å and 5 Ba at 3.25 to 3.59 Å. Se3 and Se4 have 1 Se at 2.38 Å and 5 Ba at 3.29 to 3.65 Å. Se5 has 2 Ga at 2.44 and 2.47 Å (114° apart) and 3 Ba (1 at 3.26, 1 at 3.40 and 1 at 3.49 Å). Se6 has 2 Ga at 2.41 and 2.43 Å (114° apart) and 2 Ba at 3.32 and 3.40 Å. The shortest Ba–Ga distance is 3.88 Å.", "Formation energy: −1.733 eV per atom, from bcc Ba (space group Im-3m), α-Ga (space group Cmce) and trigonal Se (space group P3_121).", "Magnetism: no moments.", "r²SCAN had relaxed the crystal to 31.15 Å³ per atom.", "Band gap (r²SCANh): 1.97 eV, direct, at the zone-boundary point k = (0, 0.5, 0). On this structure r²SCAN's gap is 1.40 eV, and direct. Here k is in the reciprocal axes of the conventional cell."]}, "run_times": {"this_calculation": ["The learned potential PET-MAD, first guess at the structure, which DFT may not use (56 atoms): 14 s on 4 vCPUs (AMD EPYC).", "r²SCAN single point, 3 runs (56 atoms): from 46 s (24 k-points) to 75 s (32 k-points) on 16 vCPUs (Intel Xeon), summing to 2.9 min.", "r²SCAN single point (56 atoms, 3 k-points): 27 s on 4 vCPUs (Intel Xeon).", "r²SCAN relaxation (56 atoms, 8 k-points, 5 steps): 40 s on 16 vCPUs (AMD EPYC).", "r²SCANh relaxation (56 atoms, 3 k-points, 5 steps): 2.3 min on 32 vCPUs (AMD EPYC).", "r²SCAN single point with band energies, 2 runs (56 atoms, 8 k-points): 78 s (bands at 11 k-points) and 3.1 min (bands at 44 k-points) on 16 vCPUs (Intel Xeon).", "r²SCANh single point (56 atoms, 4 k-points): 45 s on 32 vCPUs (AMD EPYC).", "Together these used 3.8 vCPU-hours."]}}